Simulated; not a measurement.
{"material": "amorphous Sn₃₉In₂₄Ga₂₁Zn₁₆ oxide", "nominal_atomic_percent": {"Ga": 8.03, "In": 9.18, "O": 61.76, "Sn": 14.91, "Zn": 6.12}, "how_its_cells_were_made": "The learned potential PET-MAD-S 1.6 cooled 6 melts of about 101 atoms (starting temperature 3300 to 3900 K) at 72 to 85 K/ps, with its pressure corrected to DFT's, to 45% of their starting temperature, and then to 300 K in a few ps. VASP, in r²SCAN+rVV10 without spin, then relaxed each glass's atoms and volume at 0 K. Springs kept the hot anions from pairing. So fast a quench leaves more disorder than a real glass has, and the composition may really crystallise or unmix.", "cells": 6, "density": {"method": "The volume that VASP's r²SCAN+rVV10 gave after the learned potential's quench.", "known_error": "It was 4% from the measured density (root mean square) in 45 oxide glasses and dense films.", "g_per_cm3": 6.28}, "thermal_conductivity": {"method": "Calculated by the harmonic theory of Allen and Feldman, in r²SCAN+rVV10 without spin, by our plane-wave PAW DFT code. That relaxed each cell's atoms again at its volume, to 0.003 eV/Å, and found its force constants by perturbation theory, at 500 eV and Γ. They were interpolated to 4×4×4 wavevectors, with the long-ranged forces of the Born charges. A mode's diffusivity sums its couplings to the others by the heat flux, and we gave that sum's delta function a Gaussian's standard deviation of 1 to 1.1 meV, which is four spacings of the lower half of the modes. The modes have Bose–Einstein statistics, and the structure is frozen at every temperature. Anharmonicity, the long free paths of sound waves, any electrons' heat and a film's interfaces are left out.", "known_error": "It usually reads low, and it failed its check on films. For about 55 bulk oxide glasses at room temperature, it gave a median 0.8 of the measured value, and 0.65 to 1.1 for eight in ten. About a quarter of those were measured as diffusivities, which we multiplied by our own heat capacities. For 19 oxide and nitride films the median was 0.8 too, but that range was 0.5 to 1.6, and it predicted the changes between one laboratory's films no better than assuming none. In–Zn and In–Ga–Zn oxides read 0.45 to 0.75, and no oxide of Hf or Zr could be checked. Other temperatures are nearly unchecked, and the cold values can be much lower still, as Si₃N₄'s was at 100 K.", "numerical_tests": "In tests on three to fourteen oxide cells each, other k-points, a higher cutoff or HSE06 moved the value at 300 K by under 2%. Twice the atoms moved Al₂O₃'s by 2%, and SiO₂'s by −1 ± 8%. VASP's force constants, with our own sum, agreed within 3% in two cells.", "cautions": ["Some of these results are doubtful; see the notes after them."], "at_300_k_w_per_m_k": 0.799, "its_standard_error_over_the_cells": 0.01, "by_cell_at_300_k_w_per_m_k": {"1": 0.787, "2": 0.762, "3": 0.826, "4": 0.784, "5": 0.849, "6": 0.784}, "thermal_diffusivity_at_300_k_mm2_per_s": 0.318, "by_temperature_w_per_m_k": {"100 K": 0.44, "150 K": 0.583, "200 K": 0.682, "250 K": 0.75, "300 K": 0.799, "400 K": 0.858, "500 K": 0.89, "600 K": 0.91}, "notes_on_the_results": {"cautions": ["In cells 2 and 4, the Bragg reflections are near or over our limit for a glass, so there may be some crystalline order."]}}, "minimum_thermal_conductivity": {"method": "Cahill and Pohl's formula, for comparison, with the speeds of sound from Voigt's averages of VASP's r²SCAN+rVV10 elastic constants. For those a learned potential proposed how the ions follow a strain.", "known_error": "For about 75 oxides and nitrides, the value at 300 K was a median 1.0 times the measured one, and 0.7 to 1.6 for eight in ten. Such cells' Young's moduli average about a fifth under the measured ones, so the speeds are probably a tenth low.", "longitudinal_and_transverse_speeds_km_per_s": [5.13, 2.63], "at_300_k_w_per_m_k": 0.95, "at_high_temperature_w_per_m_k": 1.1}, "thermodynamics": {"method": "Our harmonic sums over the same r²SCAN+rVV10 modes of our DFT code, at constant volume.", "known_error": "They weren't checked against measurements. They leave out anharmonicity, expansion, the glass transition and the configurational entropy.", "heat_capacity_j_per_g_k": {"100 K": 0.174, "150 K": 0.256, "200 K": 0.319, "250 K": 0.366, "300 K": 0.4, "400 K": 0.444, "500 K": 0.469, "600 K": 0.484}, "vibrational_entropy_at_300_k_j_per_k_and_mole_of_atoms": 20.7, "zero_point_energy_mev_per_atom": 65.8}, "vibrations": {"method": "Our sums over the same harmonic r²SCAN+rVV10 modes and Allen–Feldman diffusivities of our DFT code, with the cells pooled. A participation ratio is 1 where all atoms share a mode's energy equally.", "known_error": "They weren't checked against measurements. In four cells of various glasses, VASP's wavenumbers agreed within about 5 cm⁻¹ (root mean square). So small a cell describes the lowest band poorly, and overstates a localised mode's participation ratio.", "columns": ["per cent of the modes", "their mean diffusivity in mm²/s", "per cent of the conductivity at 300 K", "their mean participation ratio at Γ", "per cent of the infrared intensity at Γ, by the Born charges of every cell"], "by_wavenumber_per_cm": {"0 to 50": [1.6, 0.916, 6.1, 0.17, 0.2], "50 to 100": [8.2, 0.479, 15.8, 0.27, 1.1], "100 to 150": [11.2, 0.412, 18.3, 0.32, 2.2], "150 to 200": [10.0, 0.38, 14.7, 0.38, 4.0], "200 to 250": [9.0, 0.315, 10.6, 0.39, 6.7], "250 to 300": [8.1, 0.254, 7.3, 0.39, 6.8], "300 to 350": [6.2, 0.202, 4.2, 0.32, 8.1], "350 to 400": [5.6, 0.196, 3.4, 0.25, 10.0], "400 to 450": [5.6, 0.223, 3.7, 0.24, 13.4], "450 to 500": [6.1, 0.258, 4.3, 0.27, 12.8], "500 to 550": [6.2, 0.254, 3.9, 0.27, 11.0], "550 to 600": [5.8, 0.226, 3.0, 0.26, 8.4], "600 to 650": [5.5, 0.203, 2.3, 0.22, 6.3], "650 to 700": [4.6, 0.189, 1.6, 0.16, 4.3], "700 to 750": [3.8, 0.112, 0.7, 0.11, 2.7], "750 to 800": [2.1, 0.041, 0.1, 0.05, 1.4], "800 to 850": [0.4, 0.01, 0.0, 0.02, 0.3], "850 to 900": [0.1, 0.004, 0.0, 0.01, 0.1]}}, "dielectric_response": {"method": "Perturbation theory in r²SCAN+rVV10 by our DFT code, on a shifted 2×2×2 mesh, with the ions' part from the harmonic modes at Γ. One soft mode can dominate that part in a cell, so these are medians over every cell.", "known_error": "These weren't themselves checked against measurements. In 356 oxide cells both constants were a median 2% above those of a method in VASP, whose static constant erred by about 25% against measured oxides. That one was 1.6 to 1.8 times too high for five of nine films with much La or Zr, and only 0.4 to 0.6 of the four highest measured constants, those of Nb₂O₅, SrTa₂O₆, LaLuO₃ and a bismuth borate.", "electronic_dielectric_constant": 4.19, "static_dielectric_constant": 14.4, "mean_born_charges_e": {"Ga": 3.0, "In": 3.33, "O": -2.07, "Sn": 3.98, "Zn": 2.19}}, "run_times": ["r²SCAN+rVV10 relaxation, perturbation theory with a field and Allen–Feldman sums in our DFT code, 6 runs (97 to 102 atoms): 561 to 745 s each on 16 vCPUs (AMD EPYC)."]}